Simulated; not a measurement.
{"formula": "CaRhAs", "space_group": "I4_1md", "property": "optical response and colour of a metal", "method": {"name": "r²SCAN", "program": "dft", "known_error": "In our tests on 21 metals, its reflectance near 633 nm missed the measured one by 4 percentage points in the median, but by 19 to 28 in copper, TiN and AuAl₂, and in an earlier test by 38 in VN."}, "notes": ["The spectrum is that of independent particles, without local fields or spin–orbit coupling. The free electrons' damping isn't calculated, but taken as 0.1 eV. The transitions between bands are smeared by 0.1 eV, and their lifetimes, which would smooth peaks and dips, are left out.", "A reflectance is a flat surface's at normal incidence, and the colour is that of its mirror reflection in daylight. They and ε are means over polarisations. The film is free-standing and has that mean ε, and the sunlight is AM1.5G. The sphere is far smaller than the wavelength, and a value for a range is a mean over photon energy.", "The lowest plasmon is taken as the first energy at which ε₁ rises through zero with an ε₂ under 2, or under 5 if that zero is sharp. The strongest peak of energy loss can lie far higher. Over 8 eV ε₁ often grazes zero, so the plasmon can be many eV wide, and another zero could have counted. Its energy hasn't been tested against measurement."], "caution": "The crystal's structure or ground state is in some doubt; see the notes after the results.", "structure": {"cell": {"a": 4.25, "c": 13.856}, "sites": [["Ca", "4a", 0, 0, 0], ["Rh", "4a", 0, 0, 0.4122], ["As", "4a", 0, 0, 0.583]], "relaxed_in": "r²SCAN", "starting_structure": "a calculated one from the Open Quantum Materials Database"}, "values": {"unscreened_plasma_energy_of_free_electrons_eV": 3.27, "least_unscreened_plasma_energy_over_polarisations_eV": 3.21, "polarisation_of_plasmon_and_onset": "none, as they are those of the mean ε", "lowest_plasmon_eV": 14.41, "interband_onset_eV": null, "reflectance_percent": {"450 nm": 50, "550 nm": 52, "633 nm": 51, "650 nm": 51}, "permittivity_at_633_nm": {"ε1": -3.3, "ε2": 14}, "interband_ε2": {"0.5 eV": 48, "0.75 eV": 22, "1 eV": 27, "1.25 eV": 27, "1.5 eV": 20, "2 eV": 14, "3 eV": 6.4, "5 eV": 5.2}, "plasmonic_quality_−ε1/ε2_at_633_nm": 0.23, "colour_CIELAB": {"L*": 77, "a*": 0, "b*": 3, "C*": 3}, "sunlight_absorbed_by_an_opaque_piece_percent": 46, "daylight_through_a_10_nm_film_percent": 34, "width_of_hyperbolic_range_eV": 0.0, "absorption_of_a_small_sphere_in_water_um2_per_um3": {"400 to 700 nm": 23, "700 to 1350 nm": 7.6}, "mean_interband_ε2_from_800_to_2500_nm": 26}, "ground_state": {"method": "r²SCAN", "program": "dft", "energy_above_hull_meV_per_atom": 29, "magnetic_order": "none"}, "notes_on_the_results": {"notes": ["The free electrons' plasma energy is 3.27 eV (3.3 across c and 3.2 along c). The mean ε₁ first rises through zero at 0.84 eV, but with an ε₂ of 24 that is too damped to count as a plasmon. The lowest zero that is sharp, or has little loss, is the plasmon at 14.41 eV.", "Up to 8 eV, the mean ε₂ of the transitions between bands has a local peak of 5.8 at 5.2 eV. It is already over 1 at 0.3 eV, the lowest energy that is looked at, so no onset is given. A clear window, in which it stays under 1 just above the plasmon, is looked for only where the plasmon lies under 5 eV.", "At 633 nm, by axis, ε is 3.2 + 12i across c and −16 + 20i along c. Depending on the polarisation, it reflects 41% across c and 72% along c, a contrast of 31 points.", "Between 0.5 and 5 eV, a small sphere of it in water absorbs with its most prominent peak at 3.72 eV, where its cross-section for each volume is 62 μm² per μm³ and ε is −0.62 + 3.7i. The sphere's plasmon needs ε₁ near −3.5 and a small ε₂.", "From 1.27 eV to 2.85 eV, ε₁ is negative for one polarisation and positive for another, and that is the widest of several such stretches. But to count as hyperbolic it has to be larger in size than ε₂ in both, and no such range is 0.05 eV wide. Within that stretch it comes nearest at 1.64 eV, where ε is 3.3 + 12i across c and −15 + 29i along c.", "The remaining notes are on the crystal's structure and ground state.", "Another structure of this formula, one from Alexandria in space group P-62m, lies 16 meV per atom below the crystal."]}, "run_times": {"this_property": ["r²SCAN single point with independent-particle optics (6 atoms, 512 k-points, 100 bands, k·p interpolation between the k-points): 1.7 min on 4 vCPUs (Intel Xeon)."]}}